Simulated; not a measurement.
{"material": "amorphous SiO₂/largely crystalline HfO₂ with an oxide layer of 75% Sn and 25% Tc", "family": "dipole layers between amorphous silica and largely crystalline hafnia", "design": {"dopant": "Tc", "codopant": "Sn", "share": 75}, "added_cations_1e14_per_cm2": {"Sn": 5.44, "Tc": 1.81}, "method": "Learned potentials made this structure. NEP89 quenched the two films, and PET-MAD relaxed them, and then, with every mass set to 25 u, melted the middle of the stack at 5000 K, held it at 3200 K for 4.5 ps, cooled it to 1400 K in 9 ps and then to 100 K, and relaxed it. r²SCAN at 500 eV (PAW, Γ point, dipole correction) then relaxed it for up to 12 steps, towards 0.12 eV/Å. Atoms tagged 0 stayed where the potentials put them, and those tagged 2 moved as one body. The undoped stacks' and crystalline oxides' values were calculated beforehand in the DFT code, with the same PAW files. A threshold shift is the vacuum step of a blank, which is the same stack with a layer of HfO₂, less this stack's. In trials with Tc alone, no chain of bonds joined the silica to the hafnia in 8 of 11 cells. The shift of such a cell is that of two separate faces with the oxide between them, and not of a bonded gate stack.", "check_against_measurements": "This method missed its check: for six elements, differences between mean shifts were 0.32 V off, where 0.25 was allowed and predicting no change gives 0.44. That supports a large change's direction, and not its size. The other quantities are unchecked. No measured shift was compared for Sn. No measured shift was compared for Tc.", "limits": "There is no silicon channel, gate metal or fixed charge, and the layer was put at the interface by hand. The potentials have no explicit long-range electrostatics. PET-MAD's energies favour large dipoles more than r²SCAN's do, so it probably exaggerates differences between layers. The slab's free faces can set its gap. The melt's height is fixed by an assumed volume for each oxide, which the added thickness mostly repeats.", "note": "This is one small glass. Its step scatters from glass to glass by 0.6 to 1.2 V, depending on the layer, so only the mean of many is a prediction. A state's shares are as the DFT code divides it among the atoms, and another division would give other shares.", "zero_of_the_shifts": "The blank only adds HfO₂ to HfO₂, which should shift nothing, yet its vacuum step lies 0.26 ± 0.05 V from that of the stack with no layer, for an unknown cause. So the zero of these shifts is unsure by about that much, and those from the blank were mostly more negative than the measured ones.", "threshold_shift_of_all_cells_V": {"mean": 0.016, "standard_error": 0.079, "cells": 110, "mean_from_the_stack_with_no_layer": 0.303}, "r2SCAN": {"vacuum_step_hafnia_less_silica_eV": -0.393, "slab_gap_eV": 0.724, "highest_filled_state_shares": {"Si": 0.0, "O": 0.94, "Hf": 0.05, "Sn": 0.0, "Tc": 0.0}, "lowest_empty_state_shares": {"Si": 0.0, "O": 0.5, "Hf": 0.01, "Sn": 0.04, "Tc": 0.44}, "threshold_shift_V": -0.459, "largest_force_left_eV_per_angstrom": 0.117, "dopants": {"Sn": {"effective_coordination_number": 4.87, "oxygen_bond_angstrom": 2.028, "share_of_its_oxygens_on_Si": 0.37, "share_of_its_oxygens_on_Hf": 0.44}, "Tc": {"effective_coordination_number": 3.94, "oxygen_bond_angstrom": 1.713, "share_of_its_oxygens_on_Si": 0.0, "share_of_its_oxygens_on_Hf": 0.38}}, "Si_O_Si_bridges": 43, "oxygens_on_one_Si": 10, "O_O_bonds": 0}, "structure_from_the_learned_potentials": {"cell_angstrom": [10.5, 10.5, 30.0], "elements": "Si O Si O O O O O O Si O O O O Si Si O Si O Si O O O O Si O Si Si O O Si O O Si Si Si O O O Si O Si O O O Si Si Si Si O O O O O O O O O O O Si Si O O Si O O Si O O O O O O O Hf Hf O O Hf O O O Hf O O Hf O Hf O O Hf O Hf O O Hf Hf O O Hf O O Hf O O O O Hf Hf Hf O O O O O Hf O Hf O O O O O O O O Hf Hf O O O Hf Hf Hf O O O O O O Hf Hf O O Sn O Tc O O O Sn Sn O O O O O Sn O Sn O O O O O O Tc O Sn O", "tags": "000101000011010100011110011110011111011001010010000110010001110111100011112121111121212121212111112212112121222211122122222112111221221212221222111111111111111111111111111", "positions_angstrom": [[9.522, 5.212, 6.423], [1.116, 10.161, 7.633], [8.882, 2.516, 6.416], [8.854, 6.87, 13.498], [2.77, 6.05, 5.59], [8.795, 1.59, 10.438], [8.828, 3.955, 5.639], [6.67, 3.954, 8.989], [2.35, 8.626, 5.708], [1.227, 9.735, 6.044], [0.098, 5.613, 11.668], [8.408, 3.322, 12.758], [7.623, 1.512, 6.149], [4.429, 8.185, 10.152], [9.323, 7.994, 6.362], [3.383, 4.392, 9.164], [2.025, 3.406, 5.328], [4.542, 7.228, 8.873], [2.175, 1.933, 7.379], [3.165, 0.326, 11.045], [7.653, 9.941, 10.986], [0.785, 1.81, 9.52], [2.443, 1.7, 11.584], [5.944, 7.46, 8.055], [6.15, 8.318, 6.675], [2.701, 9.394, 11.66], [9.926, 8.054, 13.782], [9.964, 8.088, 9.452], [2.897, 0.326, 9.439], [8.635, 5.38, 7.79], [1.447, 2.0, 5.921], [8.732, 7.337, 10.174], [6.308, 2.473, 10.951], [6.107, 7.29, 13.003], [9.12, 2.886, 11.364], [1.439, 2.681, 10.743], [1.71, 0.561, 5.201], [4.251, 3.06, 9.424], [4.597, 7.787, 12.745], [3.375, 7.465, 6.159], [9.518, 6.581, 5.58], [7.855, 9.842, 12.61], [7.717, 8.217, 6.255], [4.273, 5.715, 9.46], [3.365, 7.484, 7.784], [2.111, 4.739, 6.304], [1.054, 6.898, 11.562], [8.258, 4.146, 8.766], [6.875, 0.624, 7.315], [3.033, 4.495, 7.6], [9.944, 7.774, 7.869], [6.85, 8.726, 13.164], [0.186, 2.928, 11.706], [5.924, 9.937, 6.767], [8.842, 2.826, 8.014], [9.904, 9.699, 9.753], [4.935, 7.755, 5.703], [0.576, 4.932, 6.802], [10.242, 9.147, 5.674], [0.852, 7.604, 10.101], [8.568, 0.096, 9.786], [5.8, 2.679, 9.438], [5.98, 1.523, 8.307], [0.718, 7.859, 12.83], [3.586, 8.026, 11.539], [8.793, 4.22, 10.346], [10.36, 8.097, 15.325], [1.67, 0.915, 8.531], [10.326, 1.927, 6.044], [8.086, 10.448, 8.16], [2.102, 4.05, 10.142], [2.653, 6.697, 11.593], [10.203, 3.927, 18.871], [7.15, 0.988, 15.928], [1.447, 4.668, 24.795], [1.534, 10.364, 19.367], [8.452, 6.113, 23.265], [4.922, 0.332, 14.394], [3.231, 9.17, 19.18], [10.134, 7.512, 20.714], [8.504, 3.56, 21.002], [1.47, 1.135, 21.097], [6.695, 2.277, 22.789], [10.149, 2.547, 20.637], [1.44, 2.224, 24.732], [3.185, 3.952, 18.954], [3.196, 3.52, 24.371], [1.392, 6.297, 21.085], [6.697, 3.527, 24.375], [1.436, 3.644, 20.764], [4.95, 9.918, 24.791], [3.234, 2.542, 20.587], [10.194, 7.52, 22.774], [3.147, 7.8, 20.663], [8.452, 1.046, 21.079], [4.956, 8.918, 21.051], [5.474, 4.924, 15.404], [4.885, 10.326, 19.552], [6.7, 10.247, 22.978], [8.453, 9.925, 24.789], [6.889, 2.547, 20.547], [3.2, 4.991, 22.979], [3.538, 4.289, 15.389], [6.68, 7.653, 20.699], [10.197, 10.246, 22.968], [0.103, 6.757, 18.86], [3.195, 2.27, 22.784], [8.379, 8.984, 17.638], [4.95, 0.861, 23.269], [10.2, 8.774, 24.357], [1.448, 0.858, 23.257], [10.189, 2.274, 22.778], [7.435, 0.824, 13.225], [1.296, 5.088, 17.011], [8.454, 6.479, 21.214], [8.448, 2.232, 24.741], [4.95, 6.109, 23.268], [5.934, 3.018, 14.053], [3.202, 8.772, 24.362], [6.71, 7.525, 22.783], [3.204, 7.518, 22.779], [3.202, 10.243, 22.971], [4.944, 4.67, 24.799], [7.195, 4.182, 15.906], [0.646, 9.353, 17.928], [1.45, 7.477, 24.727], [0.944, 4.062, 14.406], [1.461, 5.073, 19.3], [8.629, 4.201, 17.576], [8.46, 7.481, 24.74], [6.699, 4.998, 22.986], [5.112, 3.66, 20.546], [8.448, 0.865, 23.263], [1.449, 6.104, 23.261], [4.846, 5.243, 19.292], [4.943, 2.227, 24.745], [4.792, 0.238, 17.177], [4.955, 7.478, 24.738], [8.449, 4.675, 24.796], [10.199, 4.992, 22.975], [4.924, 1.166, 21.112], [6.705, 8.775, 24.367], [10.196, 3.521, 24.367], [1.451, 9.918, 24.782], [4.697, 0.422, 11.539], [10.046, 7.884, 17.242], [1.243, 8.873, 20.73], [1.841, 3.931, 15.812], [3.174, 6.424, 19.181], [9.303, 9.498, 13.235], [6.697, 6.261, 19.235], [6.849, 7.417, 17.536], [8.658, 6.065, 11.68], [6.722, 0.854, 19.167], [6.191, 8.731, 15.93], [6.701, 6.294, 11.86], [10.151, 1.014, 19.147], [8.541, 6.331, 17.09], [5.698, 1.665, 12.622], [4.915, 6.362, 21.07], [8.475, 10.415, 19.232], [1.765, 2.37, 16.407], [7.206, 3.494, 18.669], [6.1, 8.711, 18.884], [3.207, 1.148, 19.155], [5.369, 5.922, 17.133], [8.526, 8.795, 20.371], [5.781, 10.43, 15.833], [5.99, 6.437, 14.375], [7.957, 2.732, 14.671], [9.32, 2.929, 16.095]]}, "structure_after_r2SCAN": {"cell_angstrom": [10.5, 10.5, 30.0], "elements": "Si O Si O O O O O O Si O O O O Si Si O Si O Si O O O O Si O Si Si O O Si O O Si Si Si O O O Si O Si O O O Si Si Si Si O O O O O O O O O O O Si Si O O Si O O Si O O O O O O O Hf Hf O O Hf O O O Hf O O Hf O Hf O O Hf O Hf O O Hf Hf O O Hf O O Hf O O O O Hf Hf Hf O O O O O Hf O Hf O O O O O O O O Hf Hf O O O Hf Hf Hf O O O O O O Hf Hf O O Sn O Tc O O O Sn Sn O O O O O Sn O Sn O O O O O O Tc O Sn O", "tags": "000101000011010100011110011110011111011001010010000110010001110111100011112121111121212121212111112212112121222211122122222112111221221212221222111111111111111111111111111", "positions_angstrom": [[9.522, 5.212, 6.423], [1.116, 10.161, 7.633], [8.882, 2.516, 6.416], [8.832, 6.866, 13.42], [2.77, 6.05, 5.59], [8.8, 1.586, 10.435], [8.828, 3.955, 5.639], [6.67, 3.954, 8.989], [2.35, 8.626, 5.708], [1.227, 9.735, 6.044], [0.094, 5.604, 11.605], [8.402, 3.336, 12.733], [7.623, 1.512, 6.149], [4.4, 8.202, 10.132], [9.323, 7.994, 6.362], [3.39, 4.395, 9.162], [2.025, 3.406, 5.328], [4.542, 7.228, 8.873], [2.175, 1.933, 7.379], [3.16, 0.299, 11.0], [7.641, 9.933, 10.944], [0.797, 1.816, 9.518], [2.485, 1.696, 11.554], [5.944, 7.46, 8.055], [6.15, 8.318, 6.675], [2.678, 9.399, 11.664], [9.91, 8.047, 13.694], [9.987, 8.11, 9.44], [2.883, 0.291, 9.408], [8.635, 5.38, 7.79], [1.447, 2.0, 5.921], [8.761, 7.377, 10.179], [6.309, 2.461, 10.93], [6.096, 7.27, 12.909], [9.125, 2.881, 11.357], [1.455, 2.682, 10.741], [1.71, 0.561, 5.201], [4.252, 3.059, 9.408], [4.584, 7.796, 12.708], [3.375, 7.465, 6.159], [9.518, 6.581, 5.58], [7.836, 9.827, 12.565], [7.717, 8.217, 6.255], [4.286, 5.714, 9.457], [3.365, 7.484, 7.784], [2.111, 4.739, 6.304], [1.051, 6.885, 11.496], [8.258, 4.146, 8.766], [6.875, 0.624, 7.315], [3.033, 4.495, 7.6], [9.944, 7.774, 7.869], [6.833, 8.706, 13.102], [0.195, 2.911, 11.697], [5.924, 9.937, 6.767], [8.842, 2.826, 8.014], [9.928, 9.718, 9.75], [4.935, 7.755, 5.703], [0.576, 4.932, 6.802], [10.242, 9.147, 5.674], [0.886, 7.592, 10.034], [8.578, 0.097, 9.776], [5.799, 2.679, 9.427], [5.98, 1.523, 8.307], [0.686, 7.871, 12.726], [3.562, 8.032, 11.517], [8.8, 4.213, 10.335], [10.382, 8.032, 15.217], [1.67, 0.915, 8.531], [10.326, 1.927, 6.044], [8.086, 10.448, 8.16], [2.117, 4.056, 10.152], [2.648, 6.691, 11.568], [9.945, 3.912, 18.646], [6.85, 0.907, 15.827], [1.216, 4.601, 24.528], [1.296, 10.319, 19.172], [8.221, 6.046, 22.998], [4.694, 0.354, 14.18], [2.972, 9.106, 18.929], [9.921, 7.47, 20.462], [8.232, 3.484, 20.708], [1.22, 1.083, 20.841], [6.464, 2.21, 22.522], [9.903, 2.506, 20.395], [1.209, 2.158, 24.465], [2.984, 3.872, 18.709], [2.965, 3.453, 24.104], [1.169, 6.243, 20.817], [6.466, 3.46, 24.108], [1.208, 3.59, 20.509], [4.719, 9.852, 24.524], [3.002, 2.484, 20.348], [9.963, 7.453, 22.507], [2.927, 7.726, 20.402], [8.205, 0.972, 20.803], [4.726, 8.862, 20.796], [5.28, 4.873, 15.206], [4.64, 10.25, 19.305], [6.469, 10.18, 22.711], [8.222, 9.858, 24.522], [6.609, 2.45, 20.323], [2.969, 4.924, 22.712], [3.394, 4.051, 15.189], [6.472, 7.582, 20.443], [9.966, 10.179, 22.701], [-0.114, 6.673, 18.605], [2.964, 2.203, 22.517], [8.102, 8.942, 17.327], [4.719, 0.795, 23.002], [9.969, 8.707, 24.09], [1.217, 0.792, 22.99], [9.958, 2.207, 22.511], [7.38, 0.802, 13.178], [1.187, 4.975, 16.795], [8.229, 6.439, 20.94], [8.217, 2.165, 24.474], [4.719, 6.043, 23.001], [5.826, 2.977, 13.894], [2.97, 8.706, 24.095], [6.479, 7.458, 22.516], [2.973, 7.452, 22.512], [2.971, 10.176, 22.704], [4.713, 4.604, 24.532], [6.969, 4.13, 15.771], [0.27, 9.32, 17.812], [1.218, 7.41, 24.46], [0.758, 3.849, 14.297], [1.265, 5.011, 19.067], [8.312, 4.205, 17.483], [8.229, 7.414, 24.473], [6.468, 4.931, 22.719], [4.849, 3.605, 20.384], [8.217, 0.799, 22.996], [1.218, 6.038, 22.994], [4.665, 5.135, 19.076], [4.712, 2.161, 24.478], [4.435, 0.193, 16.955], [4.724, 7.411, 24.471], [8.218, 4.608, 24.529], [9.968, 4.925, 22.708], [4.716, 1.106, 20.845], [6.474, 8.708, 24.1], [9.964, 3.454, 24.1], [1.22, 9.852, 24.515], [4.726, 0.352, 11.36], [9.783, 7.822, 17.055], [1.026, 8.817, 20.515], [1.698, 3.746, 15.676], [2.981, 6.335, 18.937], [9.281, 9.498, 13.188], [6.512, 6.2, 18.956], [6.603, 7.371, 17.284], [8.65, 6.052, 11.623], [6.485, 0.778, 18.874], [5.855, 8.702, 15.706], [6.689, 6.308, 11.735], [9.915, 1.02, 18.888], [8.295, 6.294, 16.84], [5.622, 1.585, 12.527], [4.727, 6.304, 20.798], [8.268, 10.382, 18.946], [1.58, 2.212, 16.324], [6.796, 3.506, 18.461], [5.815, 8.629, 18.606], [2.971, 1.087, 18.923], [5.117, 5.902, 16.876], [8.309, 8.736, 20.044], [5.473, 10.396, 15.659], [5.981, 6.363, 14.236], [7.797, 2.697, 14.58], [9.075, 2.849, 16.053]]}, "run_times": ["melt and quench of 2 cells with the learned potential PET-MAD, 64 runs (171 atoms): 4,347 to 7,940 s each on 4 vCPUs (AMD EPYC).", "r²SCAN relaxation, 126 runs (171 atoms): 133 to 1,594 s each on 16 vCPUs (AMD EPYC, Intel Xeon).", "HSE06 single point, 4 runs (171 atoms): 742 to 1,314 s each on 16 vCPUs (AMD EPYC)."]}